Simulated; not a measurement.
{"formula": "Cs2AgAmBr6", "space_group": "Fm-3m", "property": "relaxed structure and formation energy", "method": {"name": "r²SCAN+rVV10", "program": "dft", "known_error": "On compounds of Pa to Cm in our tests, with or without rVV10, it missed over 50 measured formation enthalpies by 0.07 to 0.08 eV per atom and 147 volumes by 2.2% on average."}, "notes": ["DFT took every step of the relaxation. No distortion of lower symmetry was looked for, except any that an order of spins or orbitals brings, so the crystal may be unstable against one.", "The values with spin–orbit coupling rest on a further run, with no atom moved and the spins started along c. All the others leave it out. With Pa to Cm we haven't tested the coupling's effect on the formation energy against measurement, and it can differ much between functionals and between programs.", "The hull is built from a list of measured and predicted phases of these elements, in the same method. Most of those were relaxed by a learned potential and then loosely by DFT, which in a few left the potential's cell as it was.", "In our tests the cohesive energies of 22 transition metals missed by 0.4 eV per atom on average, and a compound carries its elements' errors in proportion.", "In our tests the cohesive energies of Th to Cm missed by up to 1 eV per atom.", "The density takes Am's mass number as 243.", "Our list of phases has no other structure of this formula, so none was compared.", "Nearly all the compounds of Am from which the hull is built are copies of like elements' compounds, so a missing competing phase is likelier than usual.", "A partly filled 5f shell has several states in r²SCAN, and a calculation can end in one that is up to 0.1 eV per atom above the lowest, with another gap and another ranking of the magnetic orders. In our tests against measurement, r²SCAN bound trivalent americium too weakly, by about 0.8 eV for each Am atom, and tetravalent by 0.4. So it can make americium divalent where it really isn't.", "The moments on americium are the spins alone, without the orbital moment. In trivalent americium, the usual kind, the orbital moment cancels the spin, so americium may really have no moment.", "Americium has no stable isotope, so this crystal is radioactive.", "r²SCAN+rVV10 can choose the wrong magnetic order, or give one to a crystal that really has none."], "caution": "Some of these results are doubtful; see the notes after them.", "values": {"formation_energy_eV_per_atom": -1.686, "energy_above_hull_meV_per_atom": 5, "cohesive_energy_eV_per_atom": 3.31, "band_gap_eV": 0.26, "gap_is_direct": false, "least_direct_gap_eV": 0.28, "density_g_per_cm3": 5.09, "volume_Å3_per_atom": 35.73, "magnetic_order": "antiferromagnetic", "kind_of_order_is_decided_in_this_method": true, "net_moment_μB_per_formula_unit": 0.0, "formation_energy_with_spin_orbit_eV_per_atom": -1.694, "band_gap_with_spin_orbit_eV": 0.25, "dimensions_of_bonding": 3, "is_polar": false, "nearest_neighbours_Å": {"Ag–Br": 2.8, "Am–Br": 2.84, "Cs–Br": 3.98}, "neighbours": {"Cs": "12 Br at 3.98 Å [CsBr₁₂ cuboctahedron]", "Ag": "6 Br at 2.80 Å [AgBr₆ octahedron]", "Am": "6 Br at 2.84 Å [AmBr₆ octahedron]", "Br": "1 Ag at 2.80 Å, 1 Am at 2.84 Å and 4 Cs at 3.98 Å"}, "lowest_mixture_of_other_formulas": [{"formula": "Cs2AmBr5", "space_group": "Pnma", "share_of_atoms": 0.8, "formation_energy_eV_per_atom": -2.006, "structure_is_by_analogy": true}, {"formula": "AgBr", "space_group": "Fm-3m", "share_of_atoms": 0.2, "formation_energy_eV_per_atom": -0.436, "structure_is_from": "the Materials Project"}], "energy_above_that_mixture_meV_per_atom": 5}, "structure": {"cell": {"a": 11.264}, "sites": [["Cs", "8c", 0.25, 0.25, 0.25], ["Ag", "4a", 0, 0, 0], ["Am", "4b", 0.5, 0.5, 0.5], ["Br", "24e", 0.2482, 0, 0]], "relaxed_in": "r²SCAN+rVV10", "before_relaxation": {"source": "a guess, made by putting other elements into another crystal's structure, with its cell estimated from like compounds, by learned potentials and a fit to DFT's volumes", "space_group": "Fm-3m", "cell": {"a": 11.389}, "sites": [["Cs", "8c", 0.25, 0.25, 0.25], ["Ag", "4a", 0, 0, 0], ["Am", "4b", 0.5, 0.5, 0.5], ["Br", "24e", 0.2493, 0, 0]]}}, "notes_on_the_results": {"notes": ["Through its 6 Br, Ag shares corners with 6 Am. Through its 6 Br, Am shares corners with 6 Ag. That count leaves out Cs.", "The formation energy is relative to bcc Cs, fcc Ag, double hcp Am (antiferromagnetic in r²SCAN+rVV10, unlike the real metal) and solid Br₂.", "The relaxed crystal is itself among the listed phases, one built by analogy with a form of Cs₂AgCeBr₆.", "In its magnetic order, a distortion strains the crystal by up to 1.1% and shifts atoms by up to 0.03 Å, which is averaged out in the structure that is given.", "Its gap is called direct or indirect in the zone of the magnetic cell, which is 4 times as large as the crystal's primitive cell and folds its bands. r²SCAN puts the filled 5f levels of americium too high and the empty ones too low, so the real gap may be much wider than r²SCAN's, as it was by 1.5 to 2 eV in our tests of three dioxides.", "Spin–orbit coupling changes the gap by at most a third, and on average narrows the direct gaps by under a third of the least one, so the bands are taken not to be inverted by it. Its band edges weren't searched for again with spin–orbit coupling, so its gap with that may be too wide."]}, "run_times": {"relaxation_and_ground_state": ["r²SCAN+rVV10 single point, 6 runs (10 atoms, spin-polarised): from 22 s (4×4×4 k-mesh, light settings) to 63 s (3×3×3 k-mesh) on 4 vCPUs, summing to 3.7 min.", "r²SCAN+rVV10 single point, 4 runs (spin-polarised, light settings): from 18 s (20 atoms, 32 k-points) to 48 s (40 atoms, 16 k-points) on 16 vCPUs, summing to 2.1 min.", "r²SCAN+rVV10 relaxation, 9 runs (spin-polarised): from 23 s (10 atoms, 5×5×5 k-mesh, 2 steps) to 13 min (40 atoms, 16 k-points, 8 steps) on 16 vCPUs, summing to 35 min.", "r²SCAN+rVV10 single point with band energies, 3 runs (40 atoms, spin-polarised): from 1.9 min (36 k-points, bands at 15 k-points) to 3.3 min (36 k-points, bands at 30 k-points) on 16 vCPUs, summing to 8.1 min.", "r²SCAN+rVV10+SOC single point with band energies (40 atoms, 12 k-points, bands at 8 k-points): 22 min on 16 vCPUs (Intel Xeon).", "Together these used 18 vCPU-hours."]}}